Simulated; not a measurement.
{"formula": "RbGeBr3", "space_group": "Pna2_1", "property": "dielectric response", "method": {"name": "r²SCAN perturbation theory for the field, and r²SCAN+rVV10 finite displacements for the vibrations, at 0 K", "program": "dft", "known_error": "In our tests against measurements, in r²SCAN, electronic permittivities of main-group and closed-shell compounds were typically 4% too high (65 crystals), and static ones under 20 were 4% off (85, mostly measured at room temperature)."}, "notes": ["The indices and the reflectance, at normal incidence, hold well below the gap and above the vibrations, and the polarisability is by Clausius and Mossotti's relation. A single permittivity is a mean over directions, and the single index and the reflectance follow from the mean electronic permittivity. The principal indices are listed lowest first, and the birefringence is their spread.", "Tensors have x along a and y in the plane of a and b, and a Born tensor is that of the atom at its site's listed position, with a row for each direction of the field. An element's sites are numbered in the structure's order.", "The listed frequencies are harmonic, at Γ and transverse, with each degenerate set given once. Stability away from Γ wasn't calculated.", "The static permittivity is for a cell that keeps its shape, so it leaves out any part from a piezoelectric strain.", "The remaining notes are on the crystal's structure and ground state.", "The gap of a halide in r²SCAN+rVV10 is typically 25 to 35% too narrow, by our tests."], "structure": {"cell": {"a": 8.187, "b": 7.407, "c": 11.17}, "sites": [["Rb", "4a", 0.0911, 0.0395, 0], ["Ge", "4a", 0.0338, 0.5184, 0.2303], ["Br", "4a", 0.0065, 0.5799, 0.0082], ["Br", "4a", 0.1816, 0.8089, 0.2832], ["Br", "4a", 0.2051, 0.8307, 0.7104]], "relaxed_in": "r²SCAN+rVV10", "starting_structure": "a measured one from the Crystallography Open Database"}, "values": {"static_permittivity": 9.18, "electronic_permittivity": 4.06, "ionic_permittivity": 5.12, "refractive_index": 2.01, "principal_refractive_indices": [1.99, 2.011, 2.042], "birefringence": 0.052, "reflectance_below_the_gap": 0.113, "electronic_polarisability_Å3_per_formula_unit": 20.4, "static_permittivity_tensor": [[8.86, 0, 0], [0, 9.35, 0], [0, 0, 9.33]], "electronic_permittivity_tensor": [[4.05, 0, 0], [0, 3.96, 0], [0, 0, 4.17]], "born_charges_e": [{"site": "Rb", "mean": 1.23, "tensor": [[1.2, -0.1, -0.16], [-0.05, 1.22, -0.11], [0.02, -0.09, 1.28]]}, {"site": "Ge", "mean": 3.02, "tensor": [[3.09, 0.17, 0.13], [-0.51, 2.92, 0.39], [0.2, -0.19, 3.06]]}, {"site": "Br1", "mean": -1.43, "tensor": [[-0.6, -0.01, -0.31], [0.01, -0.66, 0.13], [-0.31, 0.31, -3.04]]}, {"site": "Br2", "mean": -1.4, "tensor": [[-1.52, -1.06, -0.15], [-1.04, -1.97, -0.26], [-0.15, -0.28, -0.71]]}, {"site": "Br3", "mean": -1.43, "tensor": [[-2.17, -1.05, -0.24], [-1.38, -1.52, -0.27], [0.01, -0.08, -0.59]]}], "infrared_active_frequencies_cm-1": [29, 34, 34, 38, 41, 48, 49, 51, 51, 54, 54, 55, 56, 60, 64, 64, 67, 69, 75, 76, 79, 79, 81, 82, 83, 85, 88, 91, 93, 97, 98, 110, 114, 149, 154, 160, 175, 190, 193, 198, 212, 216], "permittivity_that_each_adds": [0.12, 0.03, 0.05, 0.1, 0.09, 0.05, 0.08, 0.06, 0.02, 0.01, 0.06, 0.17, 0.27, 0.04, 0.09, 0.31, 0.0, 0.11, 0.01, 0.1, 0.09, 0.13, 0.15, 0.05, 0.03, 0.0, 0.02, 0.01, 0.0, 0.01, 0.0, 0.09, 0.01, 0.97, 0.53, 0.88, 0.37, 0.0, 0.0, 0.01, 0.02, 0.0], "other_optical_frequencies_cm-1": [27, 40, 40, 41, 43, 60, 62, 71, 77, 87, 91, 110, 152, 162, 208], "highest_polar_longitudinal_frequency_cm-1": 217}, "ground_state": {"method": "r²SCAN+rVV10", "program": "dft", "energy_above_hull_meV_per_atom": 0, "magnetic_order": "none"}, "notes_on_the_results": {"notes": ["Of the 5.12 that the ions add to the mean permittivity, 0.97 comes from the vibration at 149 cm⁻¹ (kinetic energy 59% Ge and 41% Br), 0.88 from that at 160 cm⁻¹ (54% Ge and 45% Br) and 0.53 from that at 154 cm⁻¹ (61% Ge and 39% Br). The lowest vibration that adds 0.1 or more is at 29 cm⁻¹ (54% Br and 38% Rb), and adds 0.12. The polar vibrations' mean frequency, weighted by what each adds and taken over inverse squares, is 74 cm⁻¹.", "The lowest optical vibration's kinetic energy is 64% Br, 20% Rb and 16% Ge, and the highest one's 55% Ge and 45% Br."]}, "run_times": {"this_property": ["r²SCAN+rVV10 finite-difference Γ-point phonons with their ground state (20 atoms, 24 k-points): 2.4 min on 16 vCPUs (AMD EPYC).", "r²SCAN DFPT permittivity and Born charges with their ground state (20 atoms, 24 k-points, 100-point k-mesh for the density and further k-points of its own for the field's response): 99 s on 16 vCPUs (AMD EPYC).", "Together these used 65 vCPU-minutes."]}}